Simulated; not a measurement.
{"material": "amorphous Tb₀.₈Mg₀.₂O₁.₄ on GaN", "family": "amorphous insulators on GaN and silicon carbide", "design": {"channel": "GaN", "host": "Tb", "guest": "Mg", "share": 0.2, "nitrogen": 0}, "what": "one cell of amorphous Tb₀.₈Mg₀.₂O₁.₄", "formula": "Mg8Tb32O56", "method": "Quenched from the melt with the learned potential PET-MAD, which also gave the vibrations, and relaxed with its cell in r²SCAN (our DFT code). The gap with vibrations is from one snapshot, so its difference from the gap at rest is noisy. A gap is at Γ. It passes over one filled level for every 20 anions, and up to as many empty ones that are spread over fewer than ten atoms. The optical permittivity is from r²SCAN in VASP.", "check_against_measurements": {"summary": "Barriers for holes were compared with 18 photoemission values from three groups, mostly of simple oxides on GaN. A change of insulator within one group's values was 0.63 eV off, against 1.03 eV for predicting no change, but among the metal oxides alone it was hardly better than predicting no change. Barriers for electrons failed the same check (1.6 eV off, no better than no change), and oxynitrides, the interface's own dipole and the other properties are unchecked.", "properties": {"barrier for holes": {"bar": "missed, with an error in a change of 0.63 eV, where 0.5 was allowed and predicting no change gives 1.03", "least_change_taken_as_resolved": "0.65 eV"}}, "failed": {"barrier for electrons": "an error in a change of 1.63 eV, against a bar of 0.50 and 1.60 for predicting no change"}}, "known_limit": "Against 12 measured cases on GaN and SiC, ten of this method's conduction edges were within about 0.8 eV, as often high as low. MgO's was about 3 eV too low, and that of an oxide of Al and Ti 1.5 eV too high. So a change in the barrier for electrons between insulators was no better than predicting none. Where our DFT code holds a lanthanide's 4f shell in the core, it uses pslibrary's PAW files with an added f projector. That projector was set by agreement with VASP, so a repeat in VASP isn't wholly independent.", "caveats": ["The learned potential treated Tb as Y. DFT has Tb with its 4f shell in the core, so the edges leave out any 4f levels.", "By our own rule, a cell is partly crystallised if its cations' strongest Bragg peak is over half a perfect crystal's. Glassy ones have 0.15 to 0.4 of it, and some lie between.", "The hybrid's gaps of these glasses can miss those of real films by about 2 eV either way. Silica's is 9.9 eV against a measured 8.9 (Afanas'ev and Stesmans, 2000), and MgO's barriers on GaN are 2.3 eV for holes and 0.1 for electrons, against a measured 1.2 and 2.8 (Supardan and colleagues, 2019)."], "quench_ps": 13.8, "partly_crystallised": false, "density_g_cm3": 7.319, "optical_permittivity_zz": 3.791, "gap_ev": {"r2scan": 3.574, "hse06": 4.561, "dielectric_dependent_pbe0": 5.414, "dielectric_dependent_pbe0_with_vibrations": 5.332}, "cations": {"Mg": {"anions_around": 5.125, "median_bond_angstrom": 2.072}, "Tb": {"anions_around": 6.188, "median_bond_angstrom": 2.301}}, "largest_force_left_ev_angstrom": 0.043, "structure_from_learned_potential": {"lattice_angstrom": [[11.169, 0.0, 0.0], [0.0, 11.169, 0.0], [0.0, 0.0, 11.169]], "sites_fractional": [["Mg", 0.125, 0.3407, 0.2249], ["O", 0.9484, 0.3179, 0.8814], ["O", 0.7673, 0.815, 0.8686], ["Tb", 0.7406, 0.7084, 0.6715], ["Tb", 0.2492, 0.1762, 0.6438], ["Tb", 0.9838, 0.4192, 0.7171], ["Tb", 0.3508, 0.5177, 0.2134], ["Tb", 0.3897, 0.1874, 0.3505], ["O", 0.2542, 0.6394, 0.3536], ["O", 0.757, 0.2095, 0.1031], ["O", 0.1143, 0.0588, 0.7475], ["Tb", 0.5637, 0.8451, 0.8951], ["O", 0.3788, 0.0289, 0.7143], ["Tb", 0.5057, 0.1562, 0.8049], ["O", 0.2876, 0.3641, 0.3199], ["Tb", 0.7637, 0.2684, 0.9236], ["Tb", 0.6291, 0.584, 0.4087], ["O", 0.868, 0.5882, 0.7705], ["Mg", 0.5807, 0.972, 0.2906], ["Tb", 0.7852, 0.6142, 0.9521], ["O", 0.0657, 0.5929, 0.5869], ["O", 0.1274, 0.5206, 0.8364], ["Tb", 0.0301, 0.6977, 0.7491], ["O", 0.664, 0.9843, 0.448], ["Tb", 0.6795, 0.3426, 0.2401], ["Mg", 0.8615, 0.1291, 0.2185], ["O", 0.1438, 0.116, 0.4784], ["O", 0.9505, 0.7036, 0.3043], ["Tb", 0.5254, 0.4463, 0.9316], ["Mg", 0.2645, 0.4322, 0.7551], ["Mg", 0.6067, 0.1036, 0.0855], ["O", 0.3285, 0.2722, 0.8099], ["Tb", 0.976, 0.2631, 0.4476], ["O", 0.2802, 0.1239, 0.2], ["Mg", 0.856, 0.6089, 0.1939], ["Tb", 0.2748, 0.6402, 0.9499], ["O", 0.3552, 0.4949, 0.6002], ["Tb", 0.2063, 0.488, 0.4782], ["O", 0.4268, 0.207, 0.547], ["O", 0.5169, 0.228, 0.9914], ["Tb", 0.2487, 0.9299, 0.8224], ["O", 0.5287, 0.9229, 0.1049], ["O", 0.5925, 0.5809, 0.6113], ["O", 0.1382, 0.7778, 0.8858], ["O", 0.556, 0.1641, 0.2557], ["Tb", 0.0465, 0.1393, 0.944], ["Tb", 0.5645, 0.7169, 0.1486], ["O", 0.5843, 0.6519, 0.9534], ["O", 0.376, 0.4267, 0.0476], ["O", 0.0518, 0.4336, 0.3634], ["O", 0.7675, 0.7408, 0.116], ["O", 0.7806, 0.5053, 0.3083], ["Tb", 0.4922, 0.9558, 0.5643], ["O", 0.0178, 0.2099, 0.2637], ["Tb", 0.8298, 0.9252, 0.0376], ["Tb", 0.6977, 0.1685, 0.4984], ["O", 0.7493, 0.9826, 0.2043], ["O", 0.871, 0.1224, 0.5953], ["O", 0.1461, 0.3466, 0.6262], ["O", 0.6371, 0.0316, 0.9083], ["O", 0.6077, 0.33, 0.7781], ["O", 0.8702, 0.076, 0.8938], ["O", 0.606, 0.771, 0.3286], ["O", 0.708, 0.4374, 0.0076], ["O", 0.3868, 0.5409, 0.8243], ["Tb", 0.0093, 0.9956, 0.5742], ["O", 0.383, 0.7878, 0.8479], ["Tb", 0.9221, 0.5576, 0.4484], ["Mg", 0.315, 0.8105, 0.3909], ["Tb", 0.8018, 0.8491, 0.3546], ["O", 0.3555, 0.8049, 0.5595], ["Tb", 0.4296, 0.6741, 0.6801], ["O", 0.9554, 0.9673, 0.3884], ["O", 0.6262, 0.0877, 0.6663], ["O", 0.5853, 0.8272, 0.6947], ["Tb", 0.1044, 0.0408, 0.2803], ["O", 0.1765, 0.546, 0.11], ["O", 0.2627, 0.0406, 0.9764], ["Tb", 0.3188, 0.2399, 0.0252], ["O", 0.1304, 0.2956, 0.0476], ["O", 0.3589, 0.7228, 0.1195], ["O", 0.8028, 0.2315, 0.3516], ["Tb", 0.5175, 0.388, 0.6074], ["O", 0.9117, 0.8464, 0.6668], ["O", 0.8805, 0.3971, 0.557], ["Mg", 0.06, 0.4528, 0.9933], ["O", 0.2011, 0.8684, 0.2609], ["O", 0.6001, 0.3686, 0.4365], ["Tb", 0.3377, 0.9396, 0.1377], ["O", 0.7817, 0.6933, 0.4874], ["O", 0.4136, 0.9679, 0.3626], ["Tb", 0.1207, 0.6962, 0.2175], ["O", 0.9414, 0.567, 0.0538], ["O", 0.5433, 0.5362, 0.2332], ["Tb", 0.7756, 0.994, 0.7491], ["O", 0.9908, 0.0198, 0.1033]]}, "structure_after_r2scan": {"lattice_angstrom": [[11.584, -0.018, -0.219], [-0.018, 10.718, 0.05], [-0.219, 0.05, 11.29]], "sites_fractional": [["Mg", 0.1279, 0.3597, 0.2181], ["O", 0.9447, 0.3219, 0.8897], ["O", 0.7652, 0.8131, 0.8658], ["Tb", 0.738, 0.7009, 0.6737], ["Tb", 0.2502, 0.1663, 0.6352], ["Tb", 0.9874, 0.4073, 0.7175], ["Tb", 0.3522, 0.5252, 0.2195], ["Tb", 0.4008, 0.1948, 0.3434], ["O", 0.2528, 0.6432, 0.3535], ["O", 0.7612, 0.1936, 0.0982], ["O", 0.1245, 0.0369, 0.7229], ["Tb", 0.5625, 0.8471, 0.889], ["O", 0.3916, 0.0213, 0.7265], ["Tb", 0.5084, 0.1577, 0.8136], ["O", 0.2838, 0.3688, 0.3278], ["Tb", 0.7662, 0.2642, 0.9229], ["Tb", 0.6319, 0.5764, 0.4085], ["O", 0.8718, 0.5809, 0.7745], ["Mg", 0.581, 0.9718, 0.2949], ["Tb", 0.7875, 0.6129, 0.9536], ["O", 0.0669, 0.5993, 0.5925], ["O", 0.1288, 0.5124, 0.8376], ["Tb", 0.0271, 0.6987, 0.7556], ["O", 0.6635, 0.9901, 0.4543], ["Tb", 0.6839, 0.3424, 0.2243], ["Mg", 0.8651, 0.1198, 0.2272], ["O", 0.1376, 0.1138, 0.4716], ["O", 0.9459, 0.7142, 0.3084], ["Tb", 0.5248, 0.4468, 0.9431], ["Mg", 0.264, 0.4275, 0.7518], ["Mg", 0.604, 0.1009, 0.0888], ["O", 0.328, 0.2636, 0.808], ["Tb", 0.9827, 0.2647, 0.4363], ["O", 0.2825, 0.13, 0.1992], ["Mg", 0.8552, 0.6111, 0.1968], ["Tb", 0.2791, 0.628, 0.9517], ["O", 0.3565, 0.488, 0.6001], ["Tb", 0.2054, 0.4925, 0.4791], ["O", 0.418, 0.1884, 0.541], ["O", 0.5082, 0.2293, 0.9998], ["Tb", 0.2531, 0.9269, 0.8256], ["O", 0.5236, 0.9241, 0.0944], ["O", 0.5897, 0.5755, 0.609], ["O", 0.1459, 0.7717, 0.8893], ["O", 0.5612, 0.1681, 0.2515], ["Tb", 0.0444, 0.1304, 0.9607], ["Tb", 0.5693, 0.7149, 0.1445], ["O", 0.5896, 0.6504, 0.9482], ["O", 0.3676, 0.4394, 0.0456], ["O", 0.0509, 0.4504, 0.3596], ["O", 0.763, 0.7389, 0.1117], ["O", 0.7795, 0.5082, 0.3101], ["Tb", 0.494, 0.9709, 0.5632], ["O", 0.0205, 0.223, 0.2522], ["Tb", 0.8131, 0.9364, 0.035], ["Tb", 0.7135, 0.1833, 0.4977], ["O", 0.7382, 0.9786, 0.2079], ["O", 0.8757, 0.1223, 0.6022], ["O", 0.1456, 0.3422, 0.6256], ["O", 0.648, 0.0393, 0.9133], ["O", 0.603, 0.3411, 0.7925], ["O", 0.8738, 0.0744, 0.8865], ["O", 0.6092, 0.7712, 0.324], ["O", 0.7106, 0.4337, 0.0247], ["O", 0.3867, 0.534, 0.823], ["Tb", 0.0044, 0.9899, 0.569], ["O", 0.386, 0.7806, 0.8491], ["Tb", 0.9228, 0.566, 0.4541], ["Mg", 0.3142, 0.815, 0.3897], ["Tb", 0.7977, 0.855, 0.3574], ["O", 0.3619, 0.8102, 0.5551], ["Tb", 0.4331, 0.673, 0.6795], ["O", 0.9424, 0.9962, 0.3767], ["O", 0.6294, 0.1134, 0.6678], ["O", 0.5884, 0.8317, 0.6936], ["Tb", 0.1081, 0.0474, 0.2795], ["O", 0.1726, 0.5326, 0.1221], ["O", 0.2429, 0.0384, 0.9812], ["Tb", 0.3122, 0.2426, 0.0194], ["O", 0.1306, 0.2935, 0.044], ["O", 0.3661, 0.7176, 0.1209], ["O", 0.8092, 0.2368, 0.3451], ["Tb", 0.5153, 0.3781, 0.6119], ["O", 0.9023, 0.8436, 0.6637], ["O", 0.8838, 0.3928, 0.553], ["Mg", 0.0542, 0.4533, 0.9913], ["O", 0.1997, 0.8672, 0.2548], ["O", 0.5998, 0.3593, 0.4448], ["Tb", 0.3383, 0.9377, 0.1403], ["O", 0.7771, 0.692, 0.4913], ["O", 0.417, 0.9677, 0.3519], ["Tb", 0.1079, 0.6897, 0.2187], ["O", 0.9476, 0.5788, 0.0619], ["O", 0.5448, 0.5238, 0.2293], ["Tb", 0.7752, 0.9954, 0.7415], ["O", 0.9798, 0.0151, 0.109]]}, "run_times": ["r²SCAN and HSE06 on the channel's crystal in our DFT code (4 atoms): 11 s on 16 vCPUs (Intel Xeon).", "melt, quench and vibrations of the glass with PET-MAD, 6 runs (96 atoms): 1,300 to 1,656 s each on 4 vCPUs (AMD EPYC).", "r²SCAN relaxation of the glass in our DFT code, 6 runs (96 atoms): 92 to 637 s each on 16 vCPUs (AMD EPYC, Intel Xeon).", "levels of the glass in our DFT code, once with HSE06 and twice with dielectric-dependent PBE0, 6 runs (96 atoms): 209 to 349 s each on 16 vCPUs (AMD EPYC, Intel Xeon).", "melt and quench of the insulator on the channel with PET-MAD, 10 runs (285 atoms): 995 to 2,160 s each on 16 vCPUs (AMD EPYC, Intel Xeon).", "r²SCAN relaxation of the stack in our DFT code, 10 runs (375 atoms): 331 to 1,245 s each on 16 vCPUs (AMD EPYC, Intel Xeon)."]}